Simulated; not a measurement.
{"formula": "PrFeGe3", "space_group": "I4mm", "property": "surface energy and work function", "of": {"face": "(0 0 1)", "terminations": ["2 Ge, with Fe at 0.88 Å beneath it as cut", "Ge, with Pr at 0.61 Å beneath it as cut"]}, "method": {"name": "r²SCAN on a slab", "program": "our DFT code", "known_error": "In our r²SCAN tests on four faces of Fe and Ni, work functions were 0.25 to 1.0 eV too low, and Fe's mean surface energy matched measurement; other magnets' are untested."}, "notes": ["The slab was started in the crystal's magnetic order, and no other was tried at the face.", "The surface stress is rough: in our test on one face of a metal, it went from 0.8 to 1.9 N/m with the mesh and the thickness.", "The moments are sizes, for each element's outermost atoms, however deep those lie. Each is within a sphere whose radius is about 0.4 of its atom's shortest bond, so a change in that bond at the face changes the value by that alone.", "The cut breaks 21.0 Ge–Ge (2.82 Å), 21.0 Pr–Ge (3.24 Å) and 5.2 Pr–Fe (3.27 Å) bonds per nm², for the two new faces together.", "The slab's two sides differ, so its energy and stress are their means, and any pair of numbers is in the order of the terminations.", "The slab is bare and stoichiometric. A learned potential (PET-OMat) chose its cut and starting positions, from which r²SCAN relaxed it, with its middle held. A reconstruction may have been missed, and no other thickness was tried.", "The remaining notes are on the crystal's structure and ground state.", "Pr is calculated as trivalent, with its 4f electrons held in the core, so their moment and levels are left out. Its PAW file is pslibrary's, regenerated with an added f projector that was set by agreement with VASP.", "r²SCAN puts the magnetic metals Cr, Fe and Co too low in energy beside many of their compounds, so one that has been made can seem unstable, most of all where that element is among its competing phases.", "r²SCAN can give a metal moments that are too large, or that the real one lacks, and can choose the wrong order."], "caution": "The crystal's structure or ground state is in some doubt; see the notes after the results.", "structure": {"cell": {"a": 4.368, "c": 9.894}, "sites": [["Pr", "2a", 0, 0, 0], ["Fe", "2a", 0, 0, 0.3301], ["Ge", "2a", 0, 0, 0.5616], ["Ge", "4b", 0, 0.5, 0.2413]], "relaxed_in": "r²SCAN", "starting_structure": "a calculated one from the Materials Project", "slab": {"atoms": 15, "thickness_A": 14.8, "surface_cell": {"a": 4.37, "b": 4.37, "gamma": 90.0}}}, "values": {"mean_surface_energy_J_per_m2": 1.06, "work_function_eV": [4.15, 4.37], "mean_tensile_surface_stress_averaged_over_directions_N_per_m": 1.3, "outer_atoms_move_out_from_slab_middle_A": [{"Ge": -0.15}, {"Ge": 0.03}], "moment_within_spheres_of_topmost_atoms_μB": [{"Fe": 1.34}, {"Fe": 1.72}], "their_moment_within_spheres_in_the_crystal_μB": [{"Fe": 1.55}, {"Fe": 1.55}]}, "ground_state": {"method": "r²SCAN", "program": "our DFT code", "energy_above_hull_meV_per_atom": 56, "magnetic_order_without_4f_moments": "ferromagnetic"}, "notes_on_the_results": {"notes": ["The remaining notes are on the crystal's structure and ground state.", "Learned potentials relaxed some other structures of this formula and put them higher, and DFT didn't calculate them, so one may still be lower."]}, "run_times": {"this_property": ["The learned potential PET-OMat, first guess at the structure, which DFT may not use (5 atoms): 8 s on 4 vCPUs (Intel Xeon).", "The learned potential PET-OMat, screening and relaxations of candidate slabs, 4 runs (at most 96 atoms): from 28 s (1 face) to 2.3 min (12 faces) on 16 vCPUs, summing to 4.1 min.", "Our DFT code, r²SCAN relaxation in a fixed cell, 5 runs (spin-polarised, cell with vacuum): from 36 s (15 atoms, 81 k-points, 5 steps) to 3.7 min (30 atoms, 35 k-points, 7 steps) on 16 vCPUs (AMD EPYC), summing to 9.4 min.", "Our DFT code, r²SCAN single point, 7 runs (spin-polarised): from 36 s (15 atoms, 169 k-points, cell with vacuum) to 4.3 min (30 atoms, 70 k-points, cell with vacuum) on 16 vCPUs (AMD EPYC), summing to 13 min.", "Our DFT code, r²SCAN single point (5 atoms, 2,100 k-points, spin-polarised): 2.2 min on 4 vCPUs (AMD EPYC).", "Our DFT code, r²SCAN single point (5 atoms, 2,366 k-points, spin-polarised): 2.7 min on 4 vCPUs (Intel Xeon 6975P-C).", "Our DFT code, r²SCAN single point (10 atoms, 1,190 k-points, spin-polarised): 9 s on one H100 GPU.", "Together these used 7.5 vCPU-hours and 9 s of an H100.", "These runs were for 5 cuts of its faces together."]}}